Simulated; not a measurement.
{"formula": "CdZnTeSe", "space_group": "I2_12_12_1", "property": "dielectric response", "method": {"name": "r²SCAN perturbation theory for the field, and r²SCAN+rVV10 finite displacements for the vibrations, at 0 K", "program": "dft", "known_error": "In our tests against measurements, in r²SCAN, electronic permittivities of main-group and closed-shell compounds were typically 4% too high (65 crystals), and static ones under 20 were 4% off (85, mostly measured at room temperature)."}, "notes": ["In our tests on crystals that have gaps under 1.5 eV and no Pb or Bi, the electronic permittivity was up to 40% off.", "The indices and the reflectance, at normal incidence, hold well below the gap and above the vibrations, and the polarisability is by Clausius and Mossotti's relation. A single permittivity is a mean over directions, and the single index and the reflectance follow from the mean electronic permittivity. The principal indices are listed lowest first, and the birefringence is their spread.", "Tensors have x along a and y in the plane of a and b, and a Born tensor is that of the atom at its site's listed position, with a row for each direction of the field.", "The listed frequencies are harmonic, at Γ and transverse, with each degenerate set given once. Stability away from Γ wasn't calculated.", "The static permittivity is for a cell that keeps its shape, so it leaves out any part from a piezoelectric strain.", "The values leave out spin–orbit coupling.", "The remaining notes are on the crystal's structure and ground state.", "Without spin–orbit coupling, a narrow gap in r²SCAN+rVV10 of a compound of Sb, Te, Hg or Tl can be too wide as well as too narrow.", "With spin–orbit coupling a gap in r²SCAN+rVV10 is usually too narrow, so it needn't be nearer the real one than the gap without."], "caution": "Some of these results are doubtful; see the notes after them.", "structure": {"cell": {"a": 6.113, "b": 6.133, "c": 11.994}, "sites": [["Cd", "4c", 0, 0.25, 0.1165], ["Zn", "4c", 0, 0.25, 0.6147], ["Te", "4a", 0.2758, 0, 0.25], ["Se", "4b", 0.25, 0.527, 0]], "relaxed_in": "r²SCAN+rVV10", "starting_structure": "a calculated one from the Open Quantum Materials Database"}, "values": {"static_permittivity": 10.3, "electronic_permittivity": 7.19, "ionic_permittivity": 3.16, "refractive_index": 2.68, "principal_refractive_indices": [2.665, 2.685, 2.694], "birefringence": 0.029, "reflectance_below_the_gap": 0.209, "electronic_polarisability_Å3_per_formula_unit": 18.1, "static_permittivity_tensor": [[10.4, 0, 0], [0, 10.5, 0], [0, 0, 10.2]], "electronic_permittivity_tensor": [[7.21, 0, 0], [0, 7.26, 0], [0, 0, 7.1]], "born_charges_e": [{"site": "Cd", "mean": 2.21, "tensor": [[2.26, 0.1, 0], [0.01, 2.28, 0], [0, 0, 2.1]]}, {"site": "Zn", "mean": 2.09, "tensor": [[2.06, 0.02, 0], [0.1, 2.07, 0], [0, 0, 2.14]]}, {"site": "Te", "mean": -1.96, "tensor": [[-1.87, 0, 0], [0, -1.9, -0.1], [0, -0.09, -2.1]]}, {"site": "Se", "mean": -2.35, "tensor": [[-2.46, 0, -0.19], [0, -2.45, 0], [-0.12, 0, -2.14]]}], "infrared_active_frequencies_cm-1": [44, 44, 58, 70, 71, 143, 144, 145, 159, 160, 166, 170, 175, 180, 189, 200, 200], "permittivity_that_each_adds": [0.0, 0.0, 0.04, 0.02, 0.03, 0.2, 0.18, 0.1, 0.2, 0.2, 0.43, 0.43, 0.19, 0.25, 0.4, 0.23, 0.26], "other_optical_frequencies_cm-1": [57, 146, 162, 194], "highest_polar_longitudinal_frequency_cm-1": 218}, "ground_state": {"method": "r²SCAN+rVV10", "program": "dft", "energy_above_hull_meV_per_atom": 44, "magnetic_order": "none"}, "notes_on_the_results": {"notes": ["The least direct gap is only 1.16 eV in r²SCAN+rVV10, whose gaps are usually too narrow, so the electronic permittivity and the figures that grow with it may be too large. In our tests r²SCAN's ε∞ was 7% above measurement in GaAs, but 29% in Cu₂O, whose band edge has d states.", "Of the 3.16 that the ions add to the mean permittivity, 0.43 comes from the vibration at 166 cm⁻¹ (kinetic energy 73% Se and 18% Cd), 0.43 from that at 170 cm⁻¹ (64% Se and 28% Cd) and 0.40 from that at 189 cm⁻¹ (49% Se and 46% Zn). The lowest vibration that adds 0.1 or more is at 143 cm⁻¹ (52% Cd, 33% Zn and 14% Se), and adds 0.20. The polar vibrations' mean frequency, weighted by what each adds and taken over inverse squares, is 170 cm⁻¹. That leaves out those under 143 cm⁻¹, which together add only 0.10.", "The lowest optical vibration's kinetic energy is 56% Cd, 18% Te and 18% Se, and the highest one's 50% Se, 38% Zn and 11% Te."]}, "run_times": {"this_property": ["r²SCAN+rVV10 finite-difference Γ-point phonons with their ground state (8 atoms, 96 k-points): 65 s on 16 vCPUs (AMD EPYC).", "r²SCAN DFPT permittivity and Born charges with their ground state (8 atoms, 96 k-points, 384-point k-mesh for the density and further k-points of its own for the field's response): 70 s on 16 vCPUs (AMD EPYC).", "Together these used 36 vCPU-minutes."]}}